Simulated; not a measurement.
{"formula": "MoCr2C", "space_group": "Cmcm", "property": "optical response and colour of a metal", "method": {"name": "r²SCAN", "program": "dft", "known_error": "In our tests on 21 metals, its reflectance near 633 nm missed the measured one by 4 percentage points in the median, but by 19 to 28 in copper, TiN and AuAl₂, and in an earlier test by 38 in VN."}, "notes": ["The spectrum is that of independent particles, without local fields or spin–orbit coupling. The free electrons' damping isn't calculated, but taken as 0.1 eV. The transitions between bands are smeared by 0.1 eV, and their lifetimes, which would smooth peaks and dips, are left out.", "A reflectance is a flat surface's at normal incidence, and the colour is that of its mirror reflection in daylight. They and ε are means over polarisations. The film is free-standing and has that mean ε, and the sunlight is AM1.5G. The sphere is far smaller than the wavelength, and a value for a range is a mean over photon energy.", "The lowest plasmon is taken as the first energy at which ε₁ rises through zero with an ε₂ under 2, or under 5 if that zero is sharp.", "The remaining notes are on the crystal's structure and ground state.", "r²SCAN puts the magnetic metals Cr, Fe and Co too low in energy beside many of their compounds, so one that has been made can seem unstable, most of all where that element is among its competing phases."], "values": {"unscreened_plasma_energy_of_free_electrons_eV": 3.84, "least_unscreened_plasma_energy_over_polarisations_eV": 2.61, "polarisation_of_plasmon_and_onset": "along c", "lowest_plasmon_eV": null, "interband_onset_eV": null, "reflectance_percent": {"450 nm": 58, "550 nm": 60, "633 nm": 62, "650 nm": 61}, "permittivity_at_633_nm": {"ε1": 1.4, "ε2": 34}, "interband_ε2": {"0.5 eV": 115, "0.75 eV": 86, "1 eV": 66, "1.25 eV": 44, "1.5 eV": 37, "2 eV": 34, "3 eV": 23, "5 eV": 14}, "colour_CIELAB": {"L*": 82, "a*": 1, "b*": 2, "C*": 2}, "sunlight_absorbed_by_an_opaque_piece_percent": 35, "daylight_through_a_10_nm_film_percent": 14, "width_of_hyperbolic_range_eV": 0.0, "absorption_of_a_small_sphere_in_water_um2_per_um3": {"400 to 700 nm": 9.5, "700 to 1350 nm": 3.5}, "mean_interband_ε2_from_800_to_2500_nm": 66}, "structure": {"cell": {"a": 2.923, "b": 8.537, "c": 6.708}, "sites": [["Mo", "4c", 0, 0.0602, 0.25], ["Cr", "8f", 0, 0.3503, 0.0589], ["C", "4c", 0, 0.7661, 0.25]], "relaxed_in": "r²SCAN", "starting_structure": "a calculated one from the Alexandria database"}, "ground_state": {"method": "r²SCAN", "program": "dft", "energy_above_hull_meV_per_atom": 162, "magnetic_order": "none"}, "notes_on_the_results": {"notes": ["The free electrons' plasma energy is 3.84 eV (3.9 along a, 2.6 along b and 4.7 along c). The plasmon is given for light polarised along c, where the crystal conducts best. That polarisation's ε₁ first rises through zero at 2.41 eV, but with an ε₂ of 21 that is too damped to count as a plasmon. That polarisation has no plasmon up to 24 eV.", "For light polarised along c, the ε₂ of the transitions between bands is already over 1 at 0.3 eV, the lowest energy that is looked at, so no onset is given.", "At 633 nm, by axis, ε is 4.3 + 31i along a, 4.6 + 41i along b and −4.7 + 31i along c. Depending on the polarisation, it reflects 59% along a, 63% along b and 63% along c, a contrast of 4 points.", "The absorption of a small sphere of it in water has no strong, clear peak between 0.5 and 5 eV, but rises to 37 μm² per μm³ by 5 eV. The sphere's plasmon needs ε₁ near −3.5 and a small ε₂.", "From 2.36 eV to 3.74 eV, ε₁ is negative for one polarisation and positive for another, and that is the widest of several such stretches. But to count as hyperbolic it has to be larger in size than ε₂ in both, and no such range is 0.05 eV wide. Within that stretch it comes nearest at 3.47 eV, where ε is −3.1 + 22i along a, −1.5 + 18i along b and 2.9 + 20i along c."]}, "run_times": {"this_property": ["r²SCAN single point with independent-particle optics (8 atoms, 750 k-points, 59 empty bands): 10 min on 4 vCPUs (AMD EPYC)."]}}